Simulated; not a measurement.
{"material": "La on H-terminated diamond(001)", "family": "contacts to diamond", "design": {"semiconductor": "diamond", "face": "(001)", "contact": "La", "termination": "H"}, "name": "La on H-terminated diamond(001)", "semiconductor": "diamond", "semiconductor_face": "(001)", "contact": "La", "contact_structure": "fcc", "contact_space_group": "Fm-3m", "spin": "none, so any magnetic order is left out", "terminating_element": "H", "segregated_element": null, "method": "Periodic cells of alternating semiconductor and contact, each with two interfaces and its own orientation of the contact, which takes the strain. The learned potential PET-MAD chose each cell's endings and arrangement. Our DFT code then relaxed all but the semiconductor's middle in r²SCAN (PAW, 480 eV). A barrier joins r²SCAN's Fermi level to the bulk's HSE06 band edges through the electrostatic potential in that middle, with spin–orbit coupling in the valence edge. It and the interface energy are means of the cell's two interfaces. The interface energy is against the bulk semiconductor and the strained contact, whose strain energy is the learned potential's, at the chemical potentials given, which are in the middle of any range that is left free, and against the pure element for any added atoms. That with no reservoir has each cell at the potentials that favour it least, of those that the two crystals allow. A relaxation has settled once its forces are under 0.12 eV/Å and the next step promises under 0.03 eV, or once they are under 0.35 eV/Å and two steps have gained under 0.03 eV.", "check_against_measurements": {"summary": "This method failed its comparison with measurements on such contacts. Against published hole barriers of 38 contacts on bare or terminated diamond, it was 0.62 eV off (root mean square), and 0.31 eV too high on average. The difference between two contacts or terminations was 0.66 eV off, which ties with the 0.67 eV of predicting none. Compounds and interface energies are unchecked. That comparison came before terminated faces were made to keep their order, and a rerun of most of those cases was no better. The calculated gap is 5.30 eV, against a measured 5.47 (as quoted by Baumann and Nemanich, Journal of Applied Physics 83, 2072, 1998). So these values are this method's, and aren't known to be a real contact's.", "properties": {}}, "notes": ["every interface is clean and at 0 K; the search lets the outer 3 to 4 Å of each crystal mix, which for a reactive metal can take up most or all of the contact, as that may be only 11 Å thick", "the search is short and can miss the lowest arrangement, and the barriers have no image lowering or band bending", "the k-mesh is shifted to leave out the zone's centre, so states at a band's very edge aren't sampled; a negative barrier means that the Fermi level lies in the band, and its size is rough", "VASP supplied the band edges' small steps from the k-mesh to the true extrema, and the spin–orbit shift", "each face has one terminating atom for each of its outer atoms, and the search favoured arrangements that keep that layer on it under the contact"], "electron_barrier_eV": 3.63, "hole_barrier_eV": 1.67, "hse06_band_gap_eV": 5.3, "interface_energy_J_per_m2": 0.92, "interface_energy_with_no_reservoir_J_per_m2": 0.92, "values_are": "means over the cells", "cells_without_a_result": 0, "barrier_standard_error_eV": 0.1, "barrier_standard_error_is": "from the 0.14 eV by which such a contact's cells usually scatter", "chemical_potentials_against_the_elements_eV": {"C": 0.0, "La": 0.0}, "cells": [{"contact_face": "(100)", "contact_strains_percent": [-4.7, -4.7], "area_angstrom2": 25.4, "formula": "C88H8La10", "electron_barrier_eV": 3.63, "hole_barrier_eV": 1.67, "interface_energy_J_per_m2": 0.89, "k_mesh": [6, 6, 1], "largest_force_eV_per_angstrom": 0.169, "relaxation_settled": true, "thickest_mixed_layer_angstrom": 0.0, "contact_atoms": 10, "contact_atoms_over_3.6_angstrom_from_the_semiconductors": 10, "structure_from_the_learned_potential": {"lattice_angstrom": [[5.035, 0.0, 0.0], [0.0, 5.035, 0.0], [-1.203, -2.525, 38.022]], "species": ["La", "La", "La", "La", "H", "H", "H", "H", "C", "C", "C", "C", "C", "C", "C", "C", "C", "C", "C", "C", "C", "C", "C", "C", "C", "C", "C", "C", "C", "C", "C", "C", "C", "C", "C", "C", "C", "C", "C", "C", "C", "C", "C", "C", "C", "C", "C", "C", "C", "C", "C", "C", "C", "C", "C", "C", "C", "C", "C", "C", "C", "C", "C", "C", "C", "C", "C", "C", "C", "C", "C", "C", "C", "C", "C", "C", "C", "C", "C", "C", "C", "C", "C", "C", "C", "C", "C", "C", "C", "C", "C", "C", "C", "C", "C", "C", "H", "H", "H", "H", "La", "La", "La", "La", "La", "La"], "cartesian_positions_angstrom": [[3.75, 5.048, -16.487], [1.236, 2.53, -16.479], [1.239, 0.007, -13.919], [3.762, 2.523, -13.886], [2.513, 3.762, -10.721], [5.049, 1.28, -10.72], [2.527, 1.27, -10.718], [-0.004, 3.757, -10.72], [2.514, 3.326, -9.712], [2.52, 1.712, -9.712], [-0.004, 3.323, -9.711], [5.041, 1.711, -9.71], [1.255, 3.683, -8.906], [3.773, 3.683, -8.906], [1.263, 1.349, -8.905], [3.78, 1.352, -8.909], [3.776, 5.037, -8.095], [1.258, 5.033, -8.095], [1.262, 2.517, -7.913], [3.778, 2.516, -7.917], [2.515, 5.033, -7.171], [0.001, 5.034, -7.17], [-0.0, 2.515, -7.063], [2.522, 2.517, -7.062], [2.515, 3.791, -6.225], [0.001, 1.241, -6.228], [2.521, 1.242, -6.226], [5.034, 3.79, -6.225], [3.775, 3.793, -5.338], [1.258, 1.242, -5.338], [1.257, 3.79, -5.337], [3.781, 1.242, -5.338], [1.258, 2.516, -4.456], [3.777, 2.517, -4.458], [1.259, 5.034, -4.444], [3.777, 5.035, -4.442], [2.518, 2.518, -3.561], [2.518, 0.0, -3.561], [0.0, 2.518, -3.561], [0.0, 0.0, -3.561], [2.518, 3.777, -2.67], [2.518, 1.259, -2.67], [0.0, 3.777, -2.67], [0.0, 1.259, -2.67], [3.777, 1.259, -1.78], [3.777, 3.777, -1.78], [1.259, 1.259, -1.78], [1.259, 3.777, -1.78], [3.777, 2.518, -0.89], [3.777, 5.036, -0.89], [1.259, 2.518, -0.89], [1.259, 5.036, -0.89], [0.0, 0.0, 0.0], [0.0, 2.518, 0.0], [2.518, 0.0, 0.0], [2.518, 2.518, 0.0], [0.0, 1.259, 0.89], [0.0, 3.777, 0.89], [2.518, 1.259, 0.89], [2.518, 3.777, 0.89], [1.259, 3.777, 1.78], [1.259, 1.259, 1.78], [3.777, 3.777, 1.78], [3.777, 1.259, 1.78], [1.259, 0.0, 2.67], [1.259, 2.518, 2.67], [3.777, 0.0, 2.67], [3.777, 2.518, 2.67], [2.518, 2.518, 3.561], [2.518, 0.0, 3.561], [5.036, 2.518, 3.561], [5.036, 0.0, 3.561], [2.52, 3.791, 4.45], [5.035, 1.245, 4.448], [2.52, 1.244, 4.45], [0.001, 3.791, 4.447], [1.258, 1.242, 5.337], [3.778, 1.246, 5.34], [3.78, 3.787, 5.338], [1.26, 3.793, 5.336], [3.779, 2.517, 6.178], [1.261, 2.518, 6.174], [3.778, -0.002, 6.278], [1.26, 0.0, 6.281], [2.52, 2.517, 7.024], [5.038, 2.519, 7.024], [5.037, 0.002, 7.204], [2.519, 5.034, 7.202], [2.52, 3.683, 8.013], [5.039, 3.685, 8.01], [2.52, 1.351, 8.012], [5.036, 1.353, 8.011], [1.26, 3.327, 8.818], [1.26, 1.711, 8.819], [3.781, 3.325, 8.817], [3.779, 1.713, 8.816], [1.26, 3.755, 9.83], [1.258, 1.274, 9.827], [3.779, 1.279, 9.826], [3.782, 3.766, 9.823], [5.032, 2.525, 12.984], [2.514, 0.008, 13.019], [2.532, 2.52, 15.575], [5.049, 0.002, 15.589], [2.54, 0.003, 18.562], [0.023, 2.52, 18.554]]}, "structure_relaxed_in_r2scan": {"lattice_angstrom": [[5.035, 0.0, 0.0], [0.0, 5.035, 0.0], [-1.25, -2.533, 37.827]], "species": ["La", "La", "La", "La", "H", "H", "H", "H", "C", "C", "C", "C", "C", "C", "C", "C", "C", "C", "C", "C", "C", "C", "C", "C", "C", "C", "C", "C", "C", "C", "C", "C", "C", "C", "C", "C", "C", "C", "C", "C", "C", "C", "C", "C", "C", "C", "C", "C", "C", "C", "C", "C", "C", "C", "C", "C", "C", "C", "C", "C", "C", "C", "C", "C", "C", "C", "C", "C", "C", "C", "C", "C", "C", "C", "C", "C", "C", "C", "C", "C", "C", "C", "C", "C", "C", "C", "C", "C", "C", "C", "C", "C", "C", "C", "C", "C", "H", "H", "H", "H", "La", "La", "La", "La", "La", "La"], "cartesian_positions_angstrom": [[3.76, 5.054, -16.587], [1.244, 2.537, -16.604], [1.242, 0.019, -14.153], [3.759, 2.536, -13.795], [2.511, 3.757, -10.735], [5.029, 1.281, -10.731], [2.512, 1.283, -10.734], [0.001, 3.765, -10.734], [2.515, 3.33, -9.723], [2.516, 1.709, -9.722], [-0.003, 3.334, -9.724], [5.031, 1.712, -9.721], [1.256, 3.69, -8.914], [3.773, 3.688, -8.914], [1.255, 1.352, -8.914], [3.774, 1.351, -8.912], [3.779, 5.037, -8.106], [1.26, 5.039, -8.107], [1.26, 2.52, -7.921], [3.775, 2.521, -7.92], [2.519, 5.036, -7.18], [0.002, 5.038, -7.178], [-0.001, 2.52, -7.069], [2.518, 2.517, -7.067], [2.519, 3.792, -6.232], [0.002, 1.247, -6.231], [2.519, 1.243, -6.231], [5.036, 3.793, -6.232], [3.778, 3.791, -5.341], [1.261, 1.243, -5.341], [1.259, 3.791, -5.342], [3.778, 1.243, -5.341], [1.259, 2.518, -4.457], [3.776, 2.517, -4.457], [1.259, 5.035, -4.446], [3.777, 5.035, -4.446], [2.518, 2.518, -3.561], [2.518, 0.0, -3.561], [0.0, 2.518, -3.561], [0.0, 0.0, -3.561], [2.518, 3.777, -2.67], [2.518, 1.259, -2.67], [0.0, 3.777, -2.67], [0.0, 1.259, -2.67], [3.777, 1.259, -1.78], [3.777, 3.777, -1.78], [1.259, 1.259, -1.78], [1.259, 3.777, -1.78], [3.777, 2.518, -0.89], [3.777, 5.036, -0.89], [1.259, 2.518, -0.89], [1.259, 5.036, -0.89], [0.0, 0.0, 0.0], [0.0, 2.518, 0.0], [2.518, 0.0, 0.0], [2.518, 2.518, 0.0], [0.0, 1.259, 0.89], [0.0, 3.777, 0.89], [2.518, 1.259, 0.89], [2.518, 3.777, 0.89], [1.259, 3.777, 1.78], [1.259, 1.259, 1.78], [3.777, 3.777, 1.78], [3.777, 1.259, 1.78], [1.259, 0.0, 2.67], [1.259, 2.518, 2.67], [3.777, 0.0, 2.67], [3.777, 2.518, 2.67], [2.518, 2.518, 3.561], [2.518, 0.0, 3.561], [5.036, 2.518, 3.561], [5.036, 0.0, 3.561], [2.516, 3.791, 4.451], [5.034, 1.245, 4.452], [2.515, 1.245, 4.451], [-0.001, 3.79, 4.452], [1.258, 1.247, 5.342], [3.774, 1.247, 5.341], [3.774, 3.788, 5.34], [1.258, 3.789, 5.342], [3.776, 2.518, 6.18], [1.257, 2.517, 6.179], [3.778, -0.001, 6.284], [1.259, 0.001, 6.285], [2.516, 2.518, 7.032], [5.035, 2.518, 7.034], [5.036, 0.0, 7.214], [2.52, 5.035, 7.212], [2.52, 3.688, 8.02], [5.036, 3.688, 8.023], [2.52, 1.346, 8.02], [5.038, 1.347, 8.024], [1.261, 3.328, 8.828], [1.263, 1.706, 8.831], [3.777, 3.328, 8.832], [3.777, 1.706, 8.831], [1.261, 3.754, 9.84], [1.261, 1.274, 9.841], [3.773, 1.284, 9.844], [3.774, 3.753, 9.845], [5.028, 2.521, 12.943], [2.511, 0.004, 13.279], [2.512, 2.522, 15.742], [5.028, 0.003, 15.727], [2.512, 0.006, 18.549], [-0.006, 2.523, 18.436]]}}, {"contact_face": "(110)", "contact_strains_percent": [1.1, -4.7], "area_angstrom2": 38.0, "formula": "C120H12La14", "electron_barrier_eV": 3.62, "hole_barrier_eV": 1.67, "interface_energy_J_per_m2": 0.94, "k_mesh": [6, 4, 1], "largest_force_eV_per_angstrom": 0.288, "relaxation_settled": true, "thickest_mixed_layer_angstrom": 0.0, "contact_atoms": 14, "contact_atoms_over_3.6_angstrom_from_the_semiconductors": 14, "structure_from_the_learned_potential": {"lattice_angstrom": [[5.035, 0.0, 0.0], [0.0, 7.553, 0.0], [1.354, 0.084, 37.147]], "species": ["La", "La", "La", "La", "H", "H", "H", "H", "H", "H", "C", "C", "C", "C", "C", "C", "C", "C", "C", "C", "C", "C", "C", "C", "C", "C", "C", "C", "C", "C", "C", "C", "C", "C", "C", "C", "C", "C", "C", "C", "C", "C", "C", "C", "C", "C", "C", "C", "C", "C", "C", "C", "C", "C", "C", "C", "C", "C", "C", "C", "C", "C", "C", "C", "C", "C", "C", "C", "C", "C", "C", "C", "C", "C", "C", "C", "C", "C", "C", "C", "C", "C", "C", "C", "C", "C", "C", "C", "C", "C", "C", "C", "C", "C", "C", "C", "C", "C", "C", "C", "C", "C", "C", "C", "C", "C", "C", "C", "C", "C", "C", "C", "C", "C", "C", "C", "C", "C", "C", "C", "C", "C", "C", "C", "C", "C", "C", "C", "C", "C", "H", "H", "H", "H", "H", "H", "La", "La", "La", "La", "La", "La", "La", "La", "La", "La"], "cartesian_positions_angstrom": [[3.781, 5.751, -13.352], [3.797, 1.961, -13.355], [1.198, 7.592, -11.672], [1.214, 3.814, -11.595], [2.532, 7.557, -8.053], [5.017, -0.01, -8.054], [5.026, 5.034, -8.05], [5.016, 2.525, -8.053], [2.531, 5.028, -8.054], [2.523, 2.528, -8.05], [2.966, 0.003, -7.046], [4.584, -0.004, -7.048], [4.587, 5.038, -7.048], [4.583, 2.514, -7.047], [2.968, 5.038, -7.05], [2.963, 2.519, -7.048], [4.945, 6.293, -6.242], [2.607, 6.295, -6.239], [2.61, 3.779, -6.24], [4.941, 1.252, -6.241], [4.938, 3.778, -6.242], [2.61, 1.26, -6.239], [1.255, 3.775, -5.428], [1.257, 6.295, -5.425], [1.257, 1.259, -5.421], [3.777, 6.292, -5.258], [3.775, 3.779, -5.255], [3.776, 1.261, -5.256], [1.259, 5.036, -4.501], [1.258, 2.515, -4.496], [1.259, 7.553, -4.497], [3.775, 2.52, -4.406], [3.777, 7.553, -4.409], [3.777, 5.035, -4.405], [2.518, 0.0, -3.561], [2.518, 2.518, -3.561], [2.518, 5.036, -3.561], [0.0, 0.0, -3.561], [0.0, 2.518, -3.561], [0.0, 5.036, -3.561], [2.518, 1.259, -2.67], [2.518, 3.777, -2.67], [2.518, 6.294, -2.67], [0.0, 1.259, -2.67], [0.0, 3.777, -2.67], [5.036, 6.294, -2.67], [3.777, 6.294, -1.78], [3.777, 1.259, -1.78], [3.777, 3.777, -1.78], [1.259, 6.294, -1.78], [1.259, 1.259, -1.78], [1.259, 3.777, -1.78], [3.777, 7.553, -0.89], [3.777, 2.518, -0.89], [3.777, 5.036, -0.89], [1.259, 7.553, -0.89], [1.259, 2.518, -0.89], [1.259, 5.036, -0.89], [0.0, 5.036, 0.0], [0.0, 0.0, 0.0], [0.0, 2.518, 0.0], [2.518, 5.036, 0.0], [2.518, 0.0, 0.0], [2.518, 2.518, 0.0], [0.0, 6.294, 0.89], [0.0, 1.259, 0.89], [0.0, 3.777, 0.89], [2.518, 6.294, 0.89], [2.518, 1.259, 0.89], [2.518, 3.777, 0.89], [1.259, 3.777, 1.78], [1.259, 6.294, 1.78], [1.259, 1.259, 1.78], [3.777, 3.777, 1.78], [3.777, 6.294, 1.78], [3.777, 1.259, 1.78], [1.259, 5.036, 2.67], [1.259, 7.553, 2.67], [1.259, 2.518, 2.67], [3.777, 5.036, 2.67], [3.777, 7.553, 2.67], [3.777, 2.518, 2.67], [2.518, 2.518, 3.561], [2.518, 5.036, 3.561], [2.518, 0.0, 3.561], [5.036, 2.518, 3.561], [5.036, 5.036, 3.561], [5.036, 0.0, 3.561], [2.521, 6.295, 4.445], [2.518, 1.254, 4.442], [2.519, 3.78, 4.441], [5.036, 3.776, 4.458], [5.041, 1.256, 4.456], [5.037, 6.297, 4.455], [1.277, 1.257, 5.337], [1.275, 6.298, 5.339], [1.277, 3.778, 5.338], [3.765, 1.26, 5.337], [3.765, 6.297, 5.341], [3.76, 3.775, 5.336], [1.275, 7.555, 6.229], [3.761, 7.556, 6.227], [1.271, 2.515, 6.228], [1.268, 5.034, 6.226], [3.758, 2.519, 6.223], [3.76, 5.036, 6.224], [-0.002, 7.556, 7.069], [-0.003, 2.519, 7.064], [-0.003, 5.038, 7.066], [2.519, 7.553, 7.17], [2.518, 2.518, 7.168], [2.513, 5.037, 7.165], [5.027, 1.263, 7.919], [-0.002, 3.778, 7.915], [5.031, 6.296, 7.917], [2.513, 1.257, 8.091], [2.518, 6.297, 8.09], [2.512, 3.778, 8.09], [3.86, 1.261, 8.905], [1.16, 1.265, 8.903], [3.867, 3.778, 8.901], [1.164, 3.776, 8.901], [1.164, 6.298, 8.902], [3.865, 6.298, 8.903], [4.218, 7.556, 9.713], [4.227, 5.038, 9.711], [0.803, 2.521, 9.717], [0.803, 7.559, 9.712], [4.218, 2.519, 9.716], [0.812, 5.036, 9.711], [3.782, 7.546, 10.718], [3.789, 5.037, 10.715], [1.232, 2.517, 10.725], [1.243, 7.562, 10.716], [3.782, 2.528, 10.72], [1.238, 5.034, 10.717], [2.664, 3.744, 14.327], [2.557, -0.023, 14.372], [5.078, 1.935, 16.004], [5.115, 5.701, 16.042], [2.602, 4.011, 17.976], [2.58, 0.241, 17.984], [5.114, 5.912, 19.916], [5.11, 2.158, 19.905], [2.607, 0.253, 21.822], [2.616, 4.028, 21.867]]}, "structure_relaxed_in_r2scan": {"lattice_angstrom": [[5.035, 0.0, 0.0], [0.0, 7.553, 0.0], [1.362, 0.175, 36.574]], "species": ["La", "La", "La", "La", "H", "H", "H", "H", "H", "H", "C", "C", "C", "C", "C", "C", "C", "C", "C", "C", "C", "C", "C", "C", "C", "C", "C", "C", "C", "C", "C", "C", "C", "C", "C", "C", "C", "C", "C", "C", "C", "C", "C", "C", "C", "C", "C", "C", "C", "C", "C", "C", "C", "C", "C", "C", "C", "C", "C", "C", "C", "C", "C", "C", "C", "C", "C", "C", "C", "C", "C", "C", "C", "C", "C", "C", "C", "C", "C", "C", "C", "C", "C", "C", "C", "C", "C", "C", "C", "C", "C", "C", "C", "C", "C", "C", "C", "C", "C", "C", "C", "C", "C", "C", "C", "C", "C", "C", "C", "C", "C", "C", "C", "C", "C", "C", "C", "C", "C", "C", "C", "C", "C", "C", "C", "C", "C", "C", "C", "C", "H", "H", "H", "H", "H", "H", "La", "La", "La", "La", "La", "La", "La", "La", "La", "La"], "cartesian_positions_angstrom": [[3.746, 5.734, -13.078], [3.743, 1.965, -13.071], [1.244, 7.635, -11.144], [1.227, 3.859, -11.161], [2.547, 7.555, -8.052], [5.006, -0.005, -8.056], [5.009, 5.044, -8.056], [5.005, 2.513, -8.056], [2.548, 5.039, -8.052], [2.548, 2.514, -8.059], [2.967, 0.001, -7.039], [4.586, -0.002, -7.043], [4.588, 5.038, -7.043], [4.586, 2.514, -7.043], [2.969, 5.036, -7.04], [2.966, 2.516, -7.046], [4.948, 6.294, -6.24], [2.606, 6.294, -6.238], [2.607, 3.775, -6.242], [4.946, 1.256, -6.24], [4.943, 3.777, -6.244], [2.605, 1.26, -6.239], [1.257, 3.773, -5.43], [1.258, 6.298, -5.428], [1.256, 1.258, -5.426], [3.778, 6.29, -5.252], [3.776, 3.775, -5.252], [3.776, 1.258, -5.253], [1.259, 5.036, -4.503], [1.259, 2.517, -4.498], [1.259, 7.553, -4.497], [3.776, 2.516, -4.404], [3.777, 7.552, -4.407], [3.777, 5.032, -4.402], [2.518, 0.0, -3.561], [2.518, 2.518, -3.561], [2.518, 5.036, -3.561], [0.0, 0.0, -3.561], [0.0, 2.518, -3.561], [0.0, 5.036, -3.561], [2.518, 1.259, -2.67], [2.518, 3.777, -2.67], [2.518, 6.294, -2.67], [0.0, 1.259, -2.67], [0.0, 3.777, -2.67], [5.036, 6.294, -2.67], [3.777, 6.294, -1.78], [3.777, 1.259, -1.78], [3.777, 3.777, -1.78], [1.259, 6.294, -1.78], [1.259, 1.259, -1.78], [1.259, 3.777, -1.78], [3.777, 7.553, -0.89], [3.777, 2.518, -0.89], [3.777, 5.036, -0.89], [1.259, 7.553, -0.89], [1.259, 2.518, -0.89], [1.259, 5.036, -0.89], [0.0, 5.036, 0.0], [0.0, 0.0, 0.0], [0.0, 2.518, 0.0], [2.518, 5.036, 0.0], [2.518, 0.0, 0.0], [2.518, 2.518, 0.0], [0.0, 6.294, 0.89], [0.0, 1.259, 0.89], [0.0, 3.777, 0.89], [2.518, 6.294, 0.89], [2.518, 1.259, 0.89], [2.518, 3.777, 0.89], [1.259, 3.777, 1.78], [1.259, 6.294, 1.78], [1.259, 1.259, 1.78], [3.777, 3.777, 1.78], [3.777, 6.294, 1.78], [3.777, 1.259, 1.78], [1.259, 5.036, 2.67], [1.259, 7.553, 2.67], [1.259, 2.518, 2.67], [3.777, 5.036, 2.67], [3.777, 7.553, 2.67], [3.777, 2.518, 2.67], [2.518, 2.518, 3.561], [2.518, 5.036, 3.561], [2.518, 0.0, 3.561], [5.036, 2.518, 3.561], [5.036, 5.036, 3.561], [5.036, 0.0, 3.561], [2.521, 6.294, 4.448], [2.521, 1.258, 4.443], [2.523, 3.777, 4.44], [5.036, 3.776, 4.457], [5.035, 1.259, 4.453], [5.036, 6.294, 4.456], [1.274, 1.26, 5.331], [1.274, 6.296, 5.34], [1.28, 3.774, 5.332], [3.764, 1.262, 5.334], [3.765, 6.295, 5.343], [3.762, 3.775, 5.337], [1.278, 7.559, 6.225], [3.761, 7.558, 6.224], [1.277, 2.517, 6.224], [1.275, 5.031, 6.224], [3.76, 2.517, 6.222], [3.762, 5.033, 6.224], [0.002, 7.556, 7.058], [-0.001, 2.516, 7.053], [0.0, 5.034, 7.06], [2.519, 7.556, 7.171], [2.521, 2.519, 7.17], [2.519, 5.035, 7.172], [5.036, 1.261, 7.908], [0.003, 3.772, 7.907], [5.037, 6.295, 7.906], [2.521, 1.261, 8.095], [2.528, 6.297, 8.095], [2.519, 3.775, 8.097], [3.87, 1.26, 8.901], [1.17, 1.264, 8.899], [3.871, 3.773, 8.904], [1.169, 3.774, 8.9], [1.173, 6.294, 8.894], [3.874, 6.298, 8.904], [4.224, 7.558, 9.713], [4.229, 5.036, 9.708], [0.816, 2.519, 9.715], [0.809, 7.554, 9.701], [4.232, 2.514, 9.713], [0.813, 5.035, 9.702], [3.805, 7.558, 10.726], [3.804, 5.036, 10.718], [1.229, 2.513, 10.73], [1.23, 7.555, 10.712], [3.809, 2.516, 10.724], [1.229, 5.04, 10.716], [2.573, 3.86, 14.036], [2.656, 0.102, 14.033], [5.139, 1.983, 15.965], [5.119, 5.756, 15.955], [2.584, 3.904, 17.767], [2.637, 0.128, 17.761], [5.121, 5.85, 19.728], [5.13, 2.054, 19.741], [2.61, 0.199, 21.716], [2.586, 3.977, 21.688]]}}], "run_times": ["structure search with the learned potential PET-MAD, 2 runs (106 to 146 atoms): 494 to 1,032 s each on 16 vCPUs (AMD EPYC, Intel Xeon).", "r²SCAN relaxation in our DFT code, 2 runs (106 to 146 atoms): 266 to 315 s each on 16 vCPUs (Intel Xeon).", "r²SCAN single point in our DFT code, 2 runs (106 to 146 atoms): 181 to 339 s each on 16 vCPUs (Intel Xeon)."]}